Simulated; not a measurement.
{"formula": "Cd2Zn2Te3Se", "space_group": "C2", "property": "a calculation that gave no result", "of": {"calculation": "a switching path"}, "method": {"name": "a switching path, for the crystal as relaxed in r²SCAN+rVV10", "program": "The DFT code for the ground state"}, "notes": ["The remaining notes are on the crystal's structure and ground state.", "The gap in r²SCAN+rVV10 is typically 20 to 30% too narrow, by our tests.", "With spin–orbit coupling a gap in r²SCAN+rVV10 is usually too narrow, so it needn't be nearer the real one than the gap without."], "structure": {"cell": {"a": 13.68, "b": 6.223, "c": 6.215, "beta": 116.54}, "sites": [["Cd", "4c", 0.1208, 0, 0.8609], ["Zn", "4c", 0.12, 0.4766, 0.3829], ["Te", "2a", 0, 0.711, 0], ["Te", "4c", 0.2501, 0.2364, 0.2751], ["Se", "2b", 0, 0.2624, 0.5]], "relaxed_in": "r²SCAN+rVV10", "starting_structure": "a calculated one from the Open Quantum Materials Database"}, "ground_state": {"method": "r²SCAN+rVV10", "program": "dft", "energy_above_hull_meV_per_atom": 23, "magnetic_order": "none"}, "notes_on_the_results": {"notes": ["The polarisation would be the change from a reference, a non-polar structure halfway to the reversed crystal, and each one that DFT was given couldn't be relaxed, or changed too far as it relaxed. The search found only far references, which take a large shear, or a shift of over 1.2 Å for some atom or 0.56 Å as a root mean square. A real crystal may well not switch by so long a route. Of six far references that were found, DFT was given only the two that a learned potential, PET-OMat, chose after relaxing each itself. No value here is the potential's."]}, "run_times": {"this_calculation": ["The learned potential PET-OMat, screening of polarisation-switching paths (8 atoms, 6 paths): 21 s on 4 vCPUs (Intel Xeon).", "r²SCAN+rVV10 relaxation (8 atoms, 36 k-points, 16 steps): 33 s on 4 vCPUs (AMD EPYC).", "r²SCAN+rVV10 relaxation, 5 runs (8 atoms): from 18 s (200 k-points, 7 steps) to 36 s (45 k-points, 24 steps) on 16 vCPUs (AMD EPYC), summing to 2.1 min.", "r²SCAN+rVV10 single point (8 atoms, 441 k-points): 18 s on 16 vCPUs (AMD EPYC).", "Together these used 42 vCPU-minutes."]}}